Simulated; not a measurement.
{"material": "amorphous Si₉₄Zr₆ oxide", "nominal_atomic_percent": {"O": 66.67, "Si": 31.33, "Zr": 2.0}, "how_its_cells_were_made": "The learned potential PET-MAD-S 1.6 cooled 6 melts of about 99 atoms (starting temperature 4200 to 4500 K) at 92 to 99 K/ps, with its pressure corrected to DFT's, to 45% of their starting temperature, and then to 300 K in a few ps. VASP, in r²SCAN+rVV10 without spin, then relaxed each glass's atoms and volume at 0 K. Springs kept the hot anions from pairing. So fast a quench leaves more disorder than a real glass has, and the composition may really crystallise or unmix.", "cell": "Number 6 of 6. One cell's values scatter about the glass's.", "atoms_in_the_cell": {"O": 66, "Si": 31, "Zr": 2}, "structure": {"method": "A learned potential's quench, last relaxed in r²SCAN+rVV10 by our DFT code.", "cubic_cell_side_angstrom": 11.424, "positions_angstrom": {"O": [[7.35, 0.66, 8.94], [2.47, 8.27, 0.7], [1.91, 0.86, 7.73], [0.58, 2.11, 9.58], [9.43, 10.55, 9.57], [2.49, 10.22, 3.32], [9.67, 0.59, 7.57], [3.27, 9.72, 10.03], [1.43, 9.66, 5.74], [10.83, 4.11, 10.69], [8.44, 4.11, 3.95], [5.21, 0.04, 10.37], [10.96, 8.54, 10.1], [7.81, 1.55, 3.69], [1.59, 7.73, 7.53], [7.21, 9.2, 11.03], [1.41, 5.36, 5.21], [2.59, 5.28, 7.75], [9.28, 6.39, 10.73], [8.29, 6.71, 4.39], [7.54, 0.55, 0.11], [3.58, 7.17, 4.56], [4.1, 9.68, 5.3], [3.98, 4.25, 5.76], [5.05, 6.03, 7.52], [0.05, 1.07, 5.79], [8.79, 5.7, 1.97], [10.23, 0.86, 2.87], [7.46, 6.37, 6.88], [9.44, 8.08, 0.93], [2.72, 0.83, 10.23], [0.59, 10.87, 9.47], [9.46, 1.88, 9.86], [6.94, 6.77, 0.43], [4.98, 3.4, 3.43], [6.1, 2.51, 10.32], [3.56, 3.17, 1.18], [1.22, 0.46, 1.79], [6.02, 5.53, 4.74], [10.95, 9.32, 7.58], [1.84, 2.91, 6.12], [6.62, 7.4, 9.22], [8.21, 10.56, 2.62], [2.46, 3.53, 3.61], [0.59, 5.86, 9.2], [6.74, 4.79, 9.07], [3.52, 1.21, 2.87], [3.55, 10.93, 0.94], [2.84, 7.11, 9.7], [3.61, 5.75, 1.52], [6.13, 8.05, 5.24], [4.62, 4.65, 10.7], [4.83, 7.95, 11.1], [2.6, 0.49, 5.31], [10.42, 10.8, 0.72], [0.22, 6.49, 0.25], [10.61, 5.6, 3.9], [9.26, 11.28, 5.04], [1.22, 7.14, 3.21], [4.59, 3.55, 8.31], [11.34, 7.53, 5.55], [2.0, 4.61, 11.11], [10.94, 1.97, 0.62], [4.76, 8.55, 2.9], [6.55, 3.1, 5.48], [9.13, 2.39, 5.8]], "Si": [[4.05, 4.79, 7.42], [0.46, 6.47, 4.43], [2.69, 11.4, 2.21], [5.54, 3.84, 9.65], [9.05, 5.54, 3.56], [1.58, 1.31, 6.24], [3.29, 8.26, 10.76], [3.63, 2.8, 2.73], [7.99, 2.78, 4.73], [10.47, 7.46, 11.16], [11.07, 0.62, 1.5], [3.7, 11.09, 10.76], [4.69, 8.34, 4.52], [1.9, 6.54, 8.54], [8.95, 0.61, 8.99], [8.49, 6.65, 0.72], [0.57, 5.22, 10.7], [1.45, 0.8, 9.26], [5.45, 4.06, 4.8], [0.59, 8.57, 6.58], [6.99, 6.7, 5.34], [6.53, 0.94, 10.33], [2.67, 10.33, 4.95], [10.84, 9.83, 9.13], [10.79, 2.51, 10.55], [6.54, 6.17, 8.2], [8.85, 0.29, 3.52], [6.38, 7.86, 10.76], [2.29, 4.05, 5.12], [9.9, 0.97, 6.04], [3.45, 4.61, 0.42]], "Zr": [[8.48, 10.3, 0.67], [3.08, 7.44, 2.46]]}}, "density": {"method": "The volume that VASP's r²SCAN+rVV10 gave after the learned potential's quench.", "known_error": "It was 4% from the measured density (root mean square) in 45 oxide glasses and dense films.", "g_per_cm3": 2.35}, "thermal_conductivity": {"method": "Calculated by the harmonic theory of Allen and Feldman, in r²SCAN+rVV10 without spin, by our plane-wave PAW DFT code. That relaxed the cell's atoms again at its volume, to 0.003 eV/Å, and found its force constants by perturbation theory, at 500 eV and Γ. They were interpolated to 4×4×4 wavevectors, with the long-ranged forces of the Born charges. A mode's diffusivity sums its couplings to the others by the heat flux, and we gave that sum's delta function a Gaussian's standard deviation of 1.5 meV, which is four spacings of the lower half of the modes. The modes have Bose–Einstein statistics, and the structure is frozen at every temperature. Anharmonicity, the long free paths of sound waves, any electrons' heat and a film's interfaces are left out.", "known_error": "It usually reads low, and it failed its check on films. For about 55 bulk oxide glasses at room temperature, it gave a median 0.8 of the measured value, and 0.65 to 1.1 for eight in ten. About a quarter of those were measured as diffusivities, which we multiplied by our own heat capacities. For 19 oxide and nitride films the median was 0.8 too, but that range was 0.5 to 1.6, and it predicted the changes between one laboratory's films no better than assuming none. In–Zn and In–Ga–Zn oxides read 0.45 to 0.75, and no oxide of Hf or Zr could be checked. Other temperatures are nearly unchecked, and the cold values can be much lower still, as Si₃N₄'s was at 100 K.", "at_300_k_w_per_m_k": 0.869, "along_x_y_and_z_at_300_k_w_per_m_k": [0.852, 0.812, 0.942], "by_temperature_w_per_m_k": {"100 K": 0.44, "150 K": 0.606, "200 K": 0.722, "250 K": 0.805, "300 K": 0.869, "400 K": 0.957, "500 K": 1.01, "600 K": 1.05}}, "dielectric_response": {"method": "Perturbation theory in r²SCAN+rVV10 by our DFT code, on a shifted 2×2×2 mesh, with the ions' part from the harmonic modes at Γ. One soft mode can dominate that part in a cell.", "known_error": "These weren't themselves checked against measurements. In 356 oxide cells both constants were a median 2% above those of a method in VASP, whose static constant erred by about 25% against measured oxides. That one was 1.6 to 1.8 times too high for five of nine films with much La or Zr, and only 0.4 to 0.6 of the four highest measured constants, those of Nb₂O₅, SrTa₂O₆, LaLuO₃ and a bismuth borate.", "electronic_dielectric_constant": 2.22, "static_dielectric_constant": 4.15, "mean_born_charges_e": {"O": -1.64, "Si": 3.23, "Zr": 4.11}}, "run_times": ["r²SCAN+rVV10 relaxation, perturbation theory with a field and Allen–Feldman sums in our DFT code (99 atoms): 405 s on 16 vCPUs (AMD EPYC)."]}